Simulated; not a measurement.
{"formula": "Fe2CrSe4", "space_group": "P-1", "property": "Bader charges", "method": {"name": "r²SCAN, with Bader's analysis of the density", "program": "our DFT code", "known_error": "In our tests on over 100 crystals, our DFT code's and VASP's mean charges of an element differed by 0.01 e in the median, and by about 0.3 e at most, in perchlorates, where our DFT code's match a calculation with all the electrons."}, "notes": ["Sites are numbered by element in the order of the structure's list, and are given only where an element's atoms differ by 0.05 e or more.", "A Bader charge is not an oxidation state: in a salt it's usually smaller, and in an alloy it also counts how the atoms share the space.", "Our own script averages the atoms' charges, and gives any maximum of the density on a bond between two like atoms of a non-metal or metalloid to those atoms.", "The remaining notes are on the crystal's structure and ground state.", "r²SCAN's large moments can open a gap in a chalcogenide or pnictide of Fe, Co or Ni that is really a metal, as FeSe is, though a real gap may also be over twice as wide.", "r²SCAN can choose the wrong magnetic order, or give one to a crystal that really has none."], "structure": {"cell": {"a": 3.724, "b": 6.323, "c": 6.627, "alpha": 65.07, "beta": 77.1, "gamma": 86.34}, "sites": [["Fe", "2i", 0.3548, 0.3287, 0.4554], ["Cr", "1a", 0, 0, 0], ["Se", "2i", 0.0893, 0.4414, 0.7766], ["Se", "2i", 0.396, 0.0356, 0.2576]], "relaxed_in": "r²SCAN", "starting_structure": "a calculated one from the Alexandria database"}, "values": {"mean_charges_e": {"Fe": 1.02, "Cr": 1.25, "Se": -0.82}, "charges_of_unlike_sites_e": {"Se1": -0.78, "Se2": -0.86}, "mean_basin_volumes_Å3": {"Fe": 11.7, "Cr": 10.9, "Se": 25.9}}, "ground_state": {"method": "r²SCAN", "program": "our DFT code", "energy_above_hull_meV_per_atom": 90, "magnetic_order": "antiferromagnetic"}, "notes_on_the_results": {"notes": ["The remaining notes are on the crystal's structure and ground state.", "The crystal's relaxation began in space group C2/m with 7 atoms in the primitive cell, and didn't keep that symmetry.", "Another structure of this formula, one from the Materials Project in space group Cm, lies 19 meV per atom below the crystal."]}, "run_times": {"this_property": ["Our DFT code, r²SCAN single point with Bader charges (14 atoms, 150 k-points, spin-polarised): 30 s on 16 vCPUs (AMD EPYC)."]}}